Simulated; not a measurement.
{"material": "amorphous Si₅₅B₂₄Zn₁₂P₉ oxide", "family": "silicate glasses and oxynitrides", "design": {"base": "Si", "second": "B", "second_percent": 24, "third": "P", "third_percent": 9, "fourth": "Zn", "fourth_percent": 12, "nitrogen": 0}, "nominal_atomic_percent": {"B": 8.56, "O": 64.35, "P": 3.21, "Si": 19.61, "Zn": 4.28}, "method": "One cell of this glass, which learned potentials quenched from the melt and DFT then relaxed. One cell's values scatter about the glass's. Springs kept the hot anions from pairing. So fast a quench leaves more disorder than a real glass has, and the composition may really crystallise or unmix. VASP then calculated the cells in r²SCAN+rVV10 at one k-point, without spin. A cell counts as relaxed if no force is over 0.15 eV/Å. A learned potential proposes how the ions follow a strain or a field, and directions in which it slides are pinned. That can leave one cell's modulus a fifth too high. The moduli are Voigt's averages, an upper bound. Neighbours are counted within 1.32 times the cation's usual distance to its three nearest anions, and their means are over the cations. The mean bond length averages each kind of bond's median. The formation energy is from the elements' crystals and molecules, whose runs had their own cutoff and k-meshes, with no correction. The electrons' responses are plain r²SCAN's. The spectrum is of independent electrons on a finer mesh, with the empty bands raised by HSE06's shift. Tauc's line is fitted where α is 30,000 to 200,000 per cm, and no gap is given where it ends well below the cells' lowest transitions. The index is at 633 nm, from ε∞ in a finite field, with that spectrum's dispersion.", "check_against_measurements": {"summary": "Against measurements on dense films and bulk glasses of oxides and oxynitrides, this method's mean error, and its root-mean-square error in a change, were: density 1% low and 5% (45 cases); Young's modulus 18% low and 21% (29 cases); index 1% high and 3% (34 cases); dielectric constant κ 3% low and 37% (76 cases); Tauc gap 13% low and 23% (31 cases, and 1 with no value). Over amorphous materials of all sorts, they were 1% high and 2% for 50 bond lengths, and 1% high and 13% for 53 coordination numbers. No formation energy or thermal conductivity was compared.", "properties": {"density": {"bar": "met", "least_change_taken_as_resolved": "12%"}, "Young's modulus": {"bar": "missed, with an error in a change of 21% (23% among films), against a bar of 11% and 64% for predicting no change", "least_change_taken_as_resolved": "26%"}, "refractive index": {"bar": "missed, with an error in a change of 4.1% among films, against a bar of 3.5% and 19% for predicting no change", "least_change_taken_as_resolved": "7%"}, "dielectric constant κ": {"bar": "missed, with an error in a change of 37% (45% among films), against a bar of 15% and 90% for predicting no change", "least_change_taken_as_resolved": "57%"}, "Tauc gap": {"bar": "missed, with an error in a change of 23%, against a bar of 9% and 39% for predicting no change", "least_change_taken_as_resolved": "26%"}, "mean bond length": {"bar": "missed, with an error in a change of 2.7% among films, against a bar of 2% and 22% for predicting no change", "least_change_taken_as_resolved": "4%"}, "mean coordination number": {"bar": "missed, with an error in a change of 13% (15% among films), against a bar of 10% and 69% for predicting no change", "least_change_taken_as_resolved": "17%"}}}, "atoms_in_the_cell": {"B": 8, "O": 67, "P": 4, "Si": 20, "Zn": 5}, "density_g_per_cm3": 2.395, "youngs_modulus_gpa": 43.12, "mean_coordination": 3.757, "mean_bond_length_angstrom": 1.61, "formation_energy_ev_per_atom": -2.645, "bulk_modulus_gpa": 27.305, "shear_modulus_gpa": 17.432, "failures": [], "structure_from_the_learned_potential": {"cubic_cell_side_angstrom": 11.448, "positions_angstrom": {"B": [[2.869, 3.21, 4.295], [5.162, 0.41, 7.151], [3.973, 8.62, 3.197], [5.713, 8.449, 4.968], [9.899, 7.143, 4.858], [0.558, 7.656, 6.072], [8.821, 9.557, 7.564], [0.789, 5.368, 1.762]], "O": [[2.761, 0.078, 2.295], [9.877, 3.861, 7.955], [2.793, 5.279, 7.686], [4.038, 7.734, 10.909], [10.859, 8.316, 9.381], [1.966, 2.976, 3.358], [10.962, 10.697, 10.591], [9.572, 1.181, 0.192], [5.107, 4.349, 6.526], [9.055, 10.349, 6.481], [1.489, 4.973, 0.662], [5.181, 1.896, 10.561], [2.736, 9.81, 0.448], [6.12, 9.754, 4.858], [7.017, 8.044, 1.128], [2.51, 0.978, 9.162], [2.624, 3.981, 5.423], [6.247, 8.733, 9.368], [6.967, 0.993, 0.806], [1.057, 6.317, 9.311], [10.421, 10.435, 4.279], [1.928, 8.804, 9.612], [9.082, 9.279, 2.327], [5.708, 0.654, 3.416], [8.426, 5.057, 2.818], [7.979, 0.071, 4.436], [5.789, 1.514, 8.009], [6.258, 7.578, 5.88], [3.701, 0.507, 7.009], [9.95, 1.288, 5.526], [3.134, 4.959, 10.296], [4.736, 2.205, 1.689], [6.547, 3.224, 3.24], [8.301, 8.301, 7.448], [8.032, 3.114, 6.039], [1.328, 6.243, 2.64], [2.71, 8.323, 2.927], [9.429, 6.94, 1.266], [7.704, 2.047, 9.977], [10.071, 4.068, 5.4], [1.067, 8.009, 7.278], [10.659, 7.383, 5.974], [6.422, 11.19, 9.785], [5.528, 10.505, 7.617], [1.35, 7.635, 4.974], [9.118, 10.104, 8.774], [10.399, 6.577, 3.746], [8.13, 3.248, 0.976], [8.581, 7.457, 4.907], [4.153, 10.101, 9.652], [4.186, 2.67, 4.267], [4.488, 9.636, 2.383], [10.956, 11.05, 1.795], [2.794, 2.976, 0.288], [4.036, 5.031, 1.239], [9.032, 9.012, 11.164], [9.008, 2.579, 3.419], [4.696, 8.014, 4.172], [0.208, 8.705, 2.767], [4.668, 11.253, 0.629], [0.753, 1.324, 0.351], [1.332, 1.612, 7.018], [8.167, 5.729, 6.796], [1.136, 3.684, 9.154], [5.849, 0.725, 5.913], [3.407, 2.825, 7.723], [10.943, 4.925, 1.856]], "P": [[5.602, 10.042, 9.096], [2.677, 1.448, 7.737], [3.581, 10.574, 1.501], [2.992, 4.517, 0.358]], "Si": [[9.375, 11.23, 5.196], [1.304, 7.674, 3.359], [2.019, 5.046, 9.099], [9.047, 4.369, 6.709], [3.547, 4.172, 6.755], [6.396, 11.31, 4.639], [0.861, 7.848, 8.878], [7.986, 3.532, 2.564], [10.946, 0.33, 0.357], [8.154, 1.874, 0.109], [9.76, 5.879, 2.414], [5.38, 1.258, 0.583], [8.572, 8.317, 1.103], [9.999, 9.526, 10.003], [9.313, 2.673, 4.986], [3.225, 9.012, 10.507], [5.275, 2.216, 3.202], [10.527, 9.851, 2.77], [6.303, 1.367, 9.521], [7.79, 7.265, 6.314]], "Zn": [[2.003, 1.889, 1.838], [6.113, 2.816, 6.386], [0.076, 2.966, 7.678], [1.665, 2.213, 10.345], [5.836, 7.888, 11.222]]}}, "structure_relaxed_by_dft": {"cubic_cell_side_angstrom": 11.46, "positions_angstrom": {"B": [[2.862, 3.217, 4.303], [5.18, 0.419, 7.168], [3.975, 8.632, 3.167], [5.721, 8.457, 4.945], [9.926, 7.172, 4.862], [0.589, 7.652, 6.071], [8.819, 9.57, 7.575], [0.779, 5.347, 1.773]], "O": [[2.728, 0.08, 2.283], [9.902, 3.867, 7.942], [2.781, 5.277, 7.707], [4.054, 7.748, 10.938], [10.879, 8.365, 9.343], [1.967, 3.002, 3.348], [10.965, 10.746, 10.567], [9.563, 1.152, 0.251], [5.107, 4.357, 6.538], [9.099, 10.356, 6.496], [1.477, 4.923, 0.677], [5.192, 1.931, 10.575], [2.734, 9.833, 0.431], [6.111, 9.77, 4.871], [7.037, 8.08, 1.109], [2.523, 0.982, 9.176], [2.615, 3.968, 5.447], [6.264, 8.758, 9.379], [6.953, 0.994, 0.815], [1.03, 6.319, 9.329], [10.442, 10.467, 4.271], [1.939, 8.792, 9.623], [9.1, 9.285, 2.345], [5.708, 0.656, 3.43], [8.432, 5.048, 2.85], [7.989, 0.068, 4.461], [5.81, 1.523, 8.027], [6.269, 7.577, 5.848], [3.716, 0.519, 7.025], [9.967, 1.289, 5.543], [3.108, 4.965, 10.315], [4.74, 2.231, 1.706], [6.555, 3.218, 3.272], [8.287, 8.318, 7.442], [8.042, 3.119, 6.04], [1.327, 6.238, 2.629], [2.71, 8.328, 2.905], [9.435, 6.942, 1.298], [7.726, 2.038, 10.007], [10.088, 4.067, 5.388], [1.108, 7.979, 7.281], [10.693, 7.426, 5.972], [6.406, 11.211, 9.817], [5.549, 10.524, 7.638], [1.381, 7.606, 4.971], [9.081, 10.112, 8.8], [10.412, 6.553, 3.772], [8.127, 3.246, 0.994], [8.612, 7.517, 4.902], [4.163, 10.105, 9.66], [4.18, 2.667, 4.284], [4.468, 9.67, 2.358], [11.006, 11.014, 1.769], [2.811, 2.965, 0.276], [4.016, 5.032, 1.237], [9.102, 9.009, 11.195], [9.017, 2.56, 3.423], [4.717, 8.025, 4.125], [0.203, 8.689, 2.798], [4.633, 11.307, 0.622], [0.737, 1.344, 0.353], [1.346, 1.605, 7.03], [8.201, 5.747, 6.753], [1.117, 3.681, 9.161], [5.865, 0.734, 5.925], [3.408, 2.829, 7.744], [10.942, 4.911, 1.873]], "P": [[5.613, 10.062, 9.112], [2.689, 1.449, 7.752], [3.56, 10.608, 1.485], [2.98, 4.506, 0.358]], "Si": [[9.396, 11.239, 5.208], [1.321, 7.661, 3.356], [1.994, 5.046, 9.113], [9.064, 4.375, 6.697], [3.544, 4.176, 6.773], [6.403, 11.321, 4.648], [0.866, 7.853, 8.878], [7.991, 3.526, 2.585], [10.957, 0.327, 0.358], [8.158, 1.867, 0.134], [9.765, 5.871, 2.438], [5.369, 1.289, 0.587], [8.598, 8.329, 1.114], [10.012, 9.554, 10.002], [9.325, 2.666, 4.99], [3.233, 9.02, 10.516], [5.273, 2.219, 3.22], [10.552, 9.852, 2.776], [6.314, 1.379, 9.544], [7.801, 7.287, 6.293]], "Zn": [[1.99, 1.902, 1.837], [6.113, 2.818, 6.377], [0.078, 2.948, 7.667], [1.66, 2.215, 10.356], [5.857, 7.906, 11.219]]}}, "run_times": ["melt and quench on the learned potential PET-MAD-S 1.6 (with VASP's single points, to correct its pressure), 6 runs (99 to 104 atoms): 5,603 to 8,614 s each on 4 vCPUs (AMD EPYC, Intel Xeon).", "r²SCAN+rVV10 relaxation in VASP, 6 runs (99 to 104 atoms): 625 to 1,661 s each on 16 vCPUs (AMD EPYC, Intel Xeon).", "r²SCAN response to a field in VASP, 4 runs (99 to 103 atoms): 1,483 to 2,272 s each on 16 vCPUs (AMD EPYC).", "r²SCAN response to a field in VASP (again, by damped steps, as the Born charges had missed their sum rule), 2 runs (101 to 103 atoms): 1,247 to 3,015 s each on 16 vCPUs (AMD EPYC, Intel Xeon).", "r²SCAN+rVV10 force constants in VASP, 4 runs (99 to 103 atoms): 1,136 to 1,792 s each on 16 vCPUs (AMD EPYC, Intel Xeon).", "r²SCAN+rVV10 elastic constants in VASP, 6 runs (99 to 104 atoms): 1,526 to 2,682 s each on 16 vCPUs (AMD EPYC, Intel Xeon).", "HSE06 levels in VASP, 4 runs (99 to 103 atoms): 176 to 202 s each on 16 vCPUs (AMD EPYC, Intel Xeon).", "r²SCAN optical spectrum in VASP, 4 runs (99 to 103 atoms): 472 to 792 s each on 16 vCPUs (AMD EPYC, Intel Xeon)."]}